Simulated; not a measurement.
{"formula": "PdAuTeO6", "space_group": "C2/c", "property": "relaxed structure and formation energy", "method": {"name": "r²SCAN", "program": "dft", "known_error": "On oxides and halides in our tests, it missed measured formation enthalpies by 0.07 eV per atom and volumes by 1% on average. Its competing phases and elements may have used any of our builds. Put on one zero, their energies agreed within 0.13 meV per atom in nine of ten, but about one magnetic run in fifty ended in another state."}, "notes": ["A learned potential took the relaxation's first steps, and DFT finished it. No distortion of lower symmetry was looked for, except any that an order of spins or orbitals brings, so the crystal may be unstable against one.", "The values with spin–orbit coupling rest on a further run, with no atom moved and the spins started along c. All the others leave it out.", "The hull is built from a list of measured and predicted phases of these elements, in the same method. Most of those were relaxed by a learned potential and then loosely by DFT, which in a few left the potential's cell as it was.", "In our tests the cohesive energies of 22 transition metals missed by 0.4 eV per atom on average, and a compound carries its elements' errors in proportion.", "A label such as O1 counts that element's sites, in the structure's order.", "The formation energy is relative to fcc Pd (ferromagnetic in r²SCAN, unlike the real metal; the moments lower that metal by about 10 meV per Pd atom), fcc Au, trigonal Te and O₂ molecules.", "Our list of phases has no other structure of this formula, so none was compared.", "Its gap is called direct or indirect in the zone of the magnetic cell, which is twice as large as the crystal's primitive cell and folds its bands.", "r²SCAN can choose the wrong magnetic order, or give one to a crystal that really has none."], "caution": "Some of these results are doubtful; see the notes after them.", "structure": {"cell": {"a": 5.094, "b": 9.191, "c": 9.672, "beta": 94.94}, "sites": [["Pd", "4e", 0, 0.3735, 0.25], ["Au", "4a", 0, 0, 0], ["Te", "4e", 0, 0.7044, 0.25], ["O", "8f", 0.1571, 0.4592, 0.8616], ["O", "8f", 0.19, 0.1462, 0.8661], ["O", "8f", 0.2039, 0.2213, 0.357]], "relaxed_in": "r²SCAN", "before_relaxation": {"source": "a calculated one from the Alexandria database", "space_group": "P-31c", "cell": {"a": 5.272, "c": 9.563}, "sites": [["Pd", "2c", "1/3", "2/3", 0.25], ["Au", "2b", 0, 0, 0], ["Te", "2d", "2/3", "1/3", 0.25], ["O", "12i", 0.0074, 0.3648, 0.6357]]}}, "values": {"formation_energy_eV_per_atom": -0.551, "energy_above_hull_meV_per_atom": 55, "cohesive_energy_eV_per_atom": 3.53, "band_gap_eV": 0.29, "gap_is_direct": false, "least_direct_gap_eV": 0.35, "density_g_per_cm3": 7.76, "volume_Å3_per_atom": 12.53, "magnetic_order": "antiferromagnetic", "kind_of_order_is_decided_in_this_method": false, "net_moment_μB_per_formula_unit": 0.0, "formation_energy_with_spin_orbit_eV_per_atom": -0.549, "band_gap_with_spin_orbit_eV": 0.23, "dimensions_of_bonding": 3, "is_polar": false, "nearest_neighbours_Å": {"Te–O": 1.91, "Pd–O": 1.98, "Au–O": 2.14}, "neighbours": {"Pd": "6 O (2 at 1.98, 2 at 2.00 and 2 at 2.02 Å) [PdO₆ octahedron, angles 80 to 95°]", "Au": "6 O (2 at 2.14, 2 at 2.15 and 2 at 2.72 Å) [AuO₄ square, angles 83 to 97°; 2 more O at 3.22 Å]", "Te": "6 O (2 at 1.91, 2 at 1.97 and 2 at 1.98 Å) [TeO₆ octahedron, angles 81 to 94°]", "O1": "1 Te at 1.98 Å, 1 Pd at 2.00 Å and 1 Au at 2.14 Å", "O2": "1 Te at 1.97 Å, 1 Pd at 2.02 Å and 1 Au at 2.15 Å", "O3": "1 Te at 1.91 Å, 1 Pd at 1.98 Å (Te–O–Pd 100°) and 1 Au at 2.72 Å"}, "shortest_distances_of_other_pairs_Å": {"Pd–Au": 3.55}, "lowest_mixture_of_other_formulas": [{"formula": "TeO3", "space_group": "R-3c", "share_of_atoms": 0.444, "formation_energy_eV_per_atom": -0.932, "structure_is_from": "the Materials Project"}, {"formula": "PdAu2O4", "space_group": "P4/ncc", "share_of_atoms": 0.389, "formation_energy_eV_per_atom": -0.302, "structure_is_by_analogy": true}, {"formula": "PdO2", "space_group": "Pnnm", "share_of_atoms": 0.167, "formation_energy_eV_per_atom": -0.449, "structure_is_by_analogy": true}], "energy_above_that_mixture_meV_per_atom": 55}, "notes_on_the_results": {"notes": ["The crystal's relaxation began in space group P-31c with 18 atoms in the primitive cell, and didn't keep that symmetry.", "Through its 6 O, Pd shares edges with 3 Te, and corners with 6 Au. Through its 6 O, Au shares corners with 6 Pd and 6 Te. Through its 6 O, Te shares edges with 3 Pd, and corners with 6 Au.", "The magnetic order is undecided, since the states that were compared may fill their orbitals differently.", "Against the structure on which the magnetic orders were first compared, the lowest one's relaxation strains the crystal by up to 4.8% and shifts atoms by up to 0.40 Å.", "Spin–orbit coupling changes the gap by at most a third, and on average narrows the direct gaps by under a third of the least one, so the bands are taken not to be inverted by it. Its band edges weren't searched for again with spin–orbit coupling, so its gap with that may be too wide.", "Without a U, the gap in r²SCAN of a compound with moments on an open d shell can be several times too narrow."]}, "run_times": {"relaxation_and_ground_state": ["The learned potential PET-MAD, first guess at the structure, which DFT may not use (18 atoms): 10 s on 4 vCPUs (AMD EPYC).", "r²SCAN single point, 7 runs (18 atoms): from 7 s (108 k-points, light settings) to 17 s (108 k-points, spin-polarised, light settings) on 4 vCPUs (AMD EPYC), summing to 80 s.", "r²SCAN single point, 16 runs (spin-polarised): from 5 s (18 atoms, 75 k-points, light settings) to 1.8 min (36 atoms, 300 k-points) on 16 vCPUs (AMD EPYC), summing to 7.9 min.", "r²SCAN relaxation, 2 runs (spin-polarised): 13 s (18 atoms, 196 k-points, 6 steps) and 91 s (36 atoms, 90 k-points, 10 steps) on 16 vCPUs (AMD EPYC).", "r²SCAN single point with band energies, 4 runs (36 atoms, spin-polarised): from 55 s (45 k-points, bands at 17 k-points) to 3.0 min (300 k-points, bands at 122 k-points) on 16 vCPUs, summing to 7.6 min.", "r²SCAN+SOC single point with band energies (36 atoms, 45 k-points, bands at 17 k-points): 6.5 min on 16 vCPUs (AMD EPYC).", "Together these used 6.4 vCPU-hours."]}}